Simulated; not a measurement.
{"step": "Ru(dmbd)(CO)* → Ru(dmbd)* + CO*", "abbreviations": {"dmbd": "2,3-dimethylbutadiene, C6H10"}, "face": "Ru(0001)", "about": "Part of a network of reactions for the thermal atomic layer deposition of Ru on itself. The slab was cut from the crystal at rev-vdW-DF2's lattice (a = 2.711, c = 4.276 Å), and is 6.4 Å thick, with its lowest 50% of atoms held. In rev-vdW-DF2's tests of this slab with Cl, CO and an adatom, a finer k-mesh than the energies' moved an energy of adsorption by up to 0.01 eV (0.5%), a wider cell (where the site was the same) by 0.01 eV (0.6%), and more held layers by 0.07 eV (3.3%), where the percentages are of those energies' mean size.", "method": "Plane-wave PAW DFT in our DFT code. rev-vdW-DF2 made the structures and vibrations, from starts that learned potentials proposed, and r²SCAN+rVV10, optB88-vdW and RPBE are single points on those structures. optB88-vdW is close kin to rev-vdW-DF2, so their agreement shows little, and RPBE has no dispersion, so it binds large fragments too weakly. A star marks what is adsorbed. Each fragment is alone in its cell on a clean face, where a film that grows is crowded and rough. Energies are electronic, with no zero-point energy unless they say so. The slab is Ru64, with its lowest 32 atoms held, in a cell of 1.02 nm² by 25 Å, with a dipole correction. Its k-mesh is 2×2 shifted for structures and 3×3 shifted for energies, which are extrapolated from a Gaussian smearing of 0.2 eV. Each energy had a search for lower electronic states. rev-vdW-DF2's also tested for a magnet, and the other methods have spin only where it found one. Wavenumbers are with the slab held still, so by the reduced mass the stretch of a bond to one of its atoms is too low, by up to about half where that atom is much the lighter. Reactants and products are each at their lowest found, and apart, from runs that aren't among those timed here. Atoms count as bonded within 1.22 times the sum of their covalent radii plus 0.1 Å, and hollows of different stacking aren't told apart.", "search": "The learned potential PET-MAD began 18 scans and 40 guesses with the bonds half made, and refined the lowest, which it also tried at 24 other places. DFT tried 3 of the lowest paths, and a lower one may exist. Moves between sites and conformers are taken to be faster than the step. One calculator jumped between all these structures, which is the likely cause of any warning on its trajectory's energy.", "known_errors": ["Against 15 barriers of small molecules on Ru, Rh, Ir and NiAl, derived from measurements (three are those of functionals that match molecular beams, one of them RPBE), the mean absolute error was 0.41 eV (46% of the mean size) in rev-vdW-DF2, 0.50 (55%) in r²SCAN+rVV10, 0.35 (39%) in optB88-vdW and 0.16 (18%) in RPBE. On average rev-vdW-DF2 put the 7 from the gas 0.56 eV (77%) too low, the 5 splittings on the surface 0.29 eV (31%) too low and the 3 recombinations 0.28 eV (22%) too high. In rev-vdW-DF2, 29 differences between them of over 0.2 eV (0.87 on average) were 58% off, and 86% had the right sign. So rev-vdW-DF2 missed our pass mark (0.2 eV and 25%, with differences under 50% off and 85% right in sign). RPBE met it. Trends between faces are barely tested. No measured case had a halogen, a precursor or a large ligand, or was on Mo or a silicide.", "In all 26 whole reactions that were checked against tabulated enthalpies (of metal halides, carbonyls and RuO₄), all four methods put the way from the gaseous precursor to the film too far uphill, by a mean 1.6 to 1.9 eV a molecule (47% to 57% of the mean size). Their spread doesn't show this error, and how it's shared among the steps is unknown.", "A random 162 steps were searched again on PET-MAD alone, about three times as hard and from another seed. In rev-vdW-DF2 its top was over 0.1 eV lower (about 14% of a typical barrier) in 24, and that much higher in 11. Only 10 of the lower ones were converged saddles that lead to the products, and those were at most 0.5 eV lower.", "As a test of the program alone, VASP made r²SCAN+rVV10 single points on the same structures for 1099 steps of smaller fragments without spin. Its barriers differed from our DFT code's by a mean 0.004 eV (0.6% of their mean size), and by at most 0.03."], "outcome": "The top is a saddle that was converged on DFT's forces, with a negative curvature along its mode. DFT relaxations from its two sides gave the structures before and after it. Those could stop at 0.05 eV/Å, so either may be a shelf and no true minimum.", "top_above_the_reactants_eV": {"rev-vdW-DF2": 0.3, "r²SCAN+rVV10": 0.36, "optB88-vdW": 0.19, "RPBE": -0.2, "range": "0.56 eV, 213% of their mean size (0.17 eV without RPBE)"}, "reaction_energy_eV": {"rev-vdW-DF2": -0.03, "r²SCAN+rVV10": 0.04, "optB88-vdW": -0.13, "RPBE": -0.71, "range": "0.75 eV, 330% of their mean size (0.17 eV without RPBE)", "signs": "differ"}, "rates": {"about": "By transition-state theory, at kT/h over the highest in free energy of the top and the two sides, with no tunnelling, diffusion or count of equivalent paths. Where two fragments meet, a constant is per site, and is to be multiplied by both coverages. The adsorbate's atoms vibrate harmonically on a rigid slab, with imaginary modes and those under 50 cm⁻¹ raised to that, which understates the entropy of what is loosely bound.", "°C": [200, 300, 400], "forward": {"rev-vdW-DF2_zero_point_change_to_the_top_eV": 0.07, "rev-vdW-DF2_prefactor_over_the_top_at_300_°C_per_s": "2.2e+13", "log10_rate_constant_per_s": {"rev-vdW-DF2": [9.4, 10.1, 10.6], "r²SCAN+rVV10": [8.8, 9.6, 10.2], "optB88-vdW": [10.5, 11.1, 11.4], "RPBE": [13.0, 13.1, 13.1], "range": [4.2, 3.5, 2.9], "range_without_RPBE": [1.7, 1.5, 1.2]}}, "backward": {"rev-vdW-DF2_zero_point_change_to_the_top_eV": -0.02, "rev-vdW-DF2_prefactor_over_the_top_at_300_°C_per_s": "7.4e+11", "log10_rate_constant_per_s": {"rev-vdW-DF2": [8.6, 9.1, 9.6], "r²SCAN+rVV10": [8.6, 9.2, 9.6], "optB88-vdW": [8.6, 9.2, 9.6], "RPBE": [4.9, 6.1, 7.0], "range": [3.7, 3.1, 2.6], "range_without_RPBE": [0.0, 0.1, 0.0]}}}, "in_rev-vdW-DF2": {"apart": {"Ru(dmbd)(CO)*": "Ru to 3 Ru; C to 1 Ru (×2); C to 2 Ru", "Ru(dmbd)*": "Ru to 3 Ru", "CO*": "C to 1 Ru"}, "along_the_path": {"before": {"eV_against_the_top_on_the_structures_mesh": -0.13, "parting_Ru1–C18_Å": 2.08, "bonded": "Ru to 3 Ru; C to 1 Ru"}, "top": {"eV_against_the_top_on_the_structures_mesh": 0.0, "parting_Ru1–C18_Å": 2.79, "bonded": "Ru to 3 Ru; C to 1 Ru"}, "after": {"eV_against_the_top_on_the_structures_mesh": -0.07, "parting_Ru1–C18_Å": 3.61, "bonded": "Ru to 3 Ru; C to 3 Ru"}}, "at_the_top": {"bonds_to_the_slab_Å": {"Ru1–Ru(s)": [2.34, 2.62, 2.76], "C18–Ru(s)": [1.88]}, "own_bonds_Å": {"Ru1–C2": 2.17, "Ru1–C5": 2.23, "C2–C5": 1.42, "C5–C6": 1.5, "Ru1–C10": 2.24, "C5–C10": 1.44, "Ru1–C11": 2.16, "C10–C11": 1.43, "C10–C14": 1.5, "C18–O19": 1.17}, "bader_charge_e": -0.11, "bader_charges_e": {"Ru1": 0.35, "C2": -0.14, "C5": -0.06, "C6": 0.03, "C10": -0.06, "C11": -0.14, "C14": 0.02, "C18": 0.77, "O19": -1.13}, "work_function_eV": {"clean": 5.3, "with_it": 4.35}, "d_band_centre_of_the_bonded_atoms_when_clean_eV": -1.46, "largest_move_of_a_slab_atom_Å": 0.19, "wavenumbers_cm-1": "28i 39 50 56 68 91 113 141 151 163 173 194 295 311 341 352 392 418 445 446 468 490 552 690 700 723 880 891 897 960 979 986 994 1006 1170 1257 1326 1354 1359 1388 1408 1416 1437 1446 1455 1461 1856 2919 2925 2976 2981 3000 3006 3024 3025 3098 3110", "structure_Å": "Ru1 0.00 0.00 2.01; C2 -0.69 0.89 3.87; H3 0.27 1.10 4.34; H4 -1.39 1.73 3.88; C5 -1.23 -0.43 3.82; C6 -2.73 -0.63 3.83; H7 -3.24 0.34 3.72; H8 -3.04 -1.08 4.78; H9 -3.07 -1.29 3.02; C10 -0.35 -1.54 3.60; C11 1.04 -1.30 3.38; H12 1.66 -2.15 3.08; H13 1.59 -0.52 3.93; C14 -0.89 -2.94 3.47; H15 -1.83 -2.99 2.91; H16 -0.17 -3.60 2.99; H17 -1.10 -3.33 4.48; C18 0.61 2.73 1.90; O19 0.85 3.22 2.93; Ru(s) 1.69 -0.40 0.04; Ru(s) 0.27 2.05 0.18; Ru(s) -1.19 -0.42 0.03"}}, "notes": ["In RPBE the top lies below the reactants or the products, so the barrier is only the rise to the higher of those."], "run_times": ["a search for a fragment's poses with the learned potential PET-MAD (83 atoms): 289 s on 16 vCPUs (AMD EPYC).", "a search for a step's saddles with the learned potential PET-MAD (83 atoms): 948 s on 16 vCPUs (AMD EPYC).", "rev-vdW-DF2 search for a saddle and its ends in our DFT code, with the learned potential PET-MAD choosing the steps (83 atoms): 607 s on 16 vCPUs (AMD EPYC).", "rev-vdW-DF2 relaxation of a slab in our DFT code (64 atoms): 29 s on 16 vCPUs (AMD EPYC).", "rev-vdW-DF2 single point on a slab in our DFT code, with a search for lower electronic states, 3 runs (64 to 83 atoms): 18 to 319 s each on 16 vCPUs (AMD EPYC).", "r²SCAN+rVV10 single point on a slab in our DFT code, with a search for lower electronic states, 2 runs (64 to 83 atoms): 115 to 142 s each on 16 vCPUs (AMD EPYC).", "optB88-vdW single point on a slab in our DFT code, with a search for lower electronic states, 2 runs (64 to 83 atoms): 35 to 60 s each on 16 vCPUs (AMD EPYC).", "RPBE single point on a slab in our DFT code, with a search for lower electronic states, 2 runs (64 to 83 atoms): 31 s each on 16 vCPUs (AMD EPYC).", "rev-vdW-DF2 force constants of an adsorbate by finite differences in our DFT code, 4 runs (83 atoms): 312 to 512 s each on 16 vCPUs (AMD EPYC)."]}